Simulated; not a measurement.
{"formula": "MnRu6Al5", "space_group": "Cmmm", "property": "Mössbauer parameters", "of": {"nucleus": "99Ru"}, "method": {"name": "r²SCAN", "program": "dft", "known_error": "In our tests its isomer shifts missed 11 measured ones by 0.06 mm/s on average, of a range of 1.9."}, "notes": ["The parameters are for atoms at rest. Velocities are for the γ ray of 89.4 keV. The coupling is eQVzz, for the excited level's tabulated quadrupole moment Q of +231 mb (Stone, IAEA, INDC(NDS)-0833, 2021). A site's number counts its element's sites in the structure's order.", "The hyperfine field rests on the calculated magnetic order, leaves out its orbital and dipolar parts, which can be as large, and isn't given as a value. In our tests on two oxides, with parallel spins, it was 0.9 and 2.9 times the measured one.", "The isomer shift is against Ru metal, from the density at the nucleus by a straight line that is fitted to the measured shifts of 11 sites. Four of those are complex ions, which we calculated in salts of our own choice. We haven't compared this nucleus's calculated couplings with measured ones.", "The gradients are those of the magnetic state, whose order, uneven filling of the orbitals or slight distortion can give a site a gradient or an asymmetry that the structure's symmetry forbids.", "Where the asymmetry is near 1, the signs and Vzz's axis say little.", "The remaining notes are on the crystal's structure and ground state.", "r²SCAN can give a metal moments that are too large, or that the real one lacks, and can choose the wrong order."], "values": {"sites": {"Ru1": {"isomer_shift_mm_per_s": -0.3, "quadrupole_coupling_mm_per_s": -0.15, "Vzz_1e21_V_per_m2": -1.98, "asymmetry": 0.96, "Vzz_axis": "along b", "contact_hyperfine_field_T": null}, "Ru2": {"isomer_shift_mm_per_s": -0.35, "quadrupole_coupling_mm_per_s": 0.13, "Vzz_1e21_V_per_m2": 1.69, "asymmetry": 0.45, "Vzz_axis": "along its bonds to Al and Mn", "contact_hyperfine_field_T": null}}, "mean_isomer_shift_mm_per_s": -0.33}, "structure": {"cell": {"a": 4.211, "b": 12.643, "c": 5.963}, "sites": [["Mn", "2a", 0, 0, 0], ["Ru", "4l", 0, 0.5, 0.248], ["Ru", "8n", 0, 0.166, 0.2502], ["Al", "2d", 0, 0, 0.5], ["Al", "4i", 0, 0.3336, 0], ["Al", "4j", 0, 0.3347, 0.5]], "relaxed_in": "r²SCAN", "starting_structure": "a calculated one from the Alexandria database"}, "ground_state": {"method": "r²SCAN", "program": "dft", "energy_above_hull_meV_per_atom": 3, "magnetic_order": "antiferromagnetic"}, "notes_on_the_results": {"notes": ["At Ru1, a coarser mesh of k-points changes the quadrupole coupling by 0.01 mm/s.", "At Ru1 the calculation gives a contact hyperfine field of zero.", "At Ru2, a coarser mesh of k-points changes the quadrupole coupling by 0.01 mm/s.", "At Ru2 the calculation gives a contact hyperfine field of size 1.0 T.", "By Löwdin's projections, Ru1's d orbitals hold 7.55 electrons, and dxy + dx²−y² − (dxz + dyz)/2 − dz² is −0.09, with z along the axis of Vzz; Ru2's d orbitals hold 7.57 electrons, and dxy + dx²−y² − (dxz + dyz)/2 − dz² is +0.09, with z along the axis of Vzz. These counts move charge from anions to cations, so they compare only between sites with like neighbours, and to about 0.03 electron. A positive imbalance makes Vzz more positive, but uneven p orbitals, which aren't counted, often outweigh it."]}, "run_times": {"this_property": ["r²SCAN single point with electric field gradients, 2 runs (24 atoms, spin-polarised): 37 s (280 k-points) and 95 s (616 k-points) on 16 vCPUs (AMD EPYC).", "r²SCAN single point (24 atoms, 280 k-points, spin-polarised): 59 s on 16 vCPUs (AMD EPYC).", "Together these used 51 vCPU-minutes."]}}